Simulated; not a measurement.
{"material": "V₃Pd on InGaP₂(001)", "family": "metallic compounds on III–V and II–VI semiconductors", "design": {"semiconductor": "InGaP2", "face": "(001)", "contact": "V3Pd"}, "name": "V₃Pd on InGaP₂(001)", "semiconductor": "InGaP2", "semiconductor_face": "(001)", "contact": "V3Pd", "contact_structure": "relaxed from COD 1523039", "contact_space_group": "Pm-3n", "spin": "none, so any magnetic order is left out", "terminating_element": null, "segregated_element": null, "method": "Periodic cells of alternating semiconductor and contact, each with two interfaces and its own orientation of the contact, which takes the strain. The learned potential PET-MAD chose each cell's endings and arrangement. Our DFT code then relaxed all but the semiconductor's middle in r²SCAN (with that build's own PAW datasets, at 480 eV). That build's own runs of the bulk crystals set its energies and levels against tables of the crystals' lattices, energies of formation and HSE06 band edges. Those tables and the comparison with measurements were made beforehand, with older builds of our DFT code. A barrier joins r²SCAN's Fermi level to the bulk's HSE06 band edges through the electrostatic potential in that middle, with spin–orbit coupling in the valence edge. It and the interface energy are means of the cell's two interfaces. The interface energy is against the bulk semiconductor and the strained contact, whose strain energy is the learned potential's, at the chemical potentials given, which are in the middle of any range that is left free, and against the pure element for any added atoms. That with no reservoir has each cell at the potentials that favour it least, of those that the two crystals allow with the difference between the two mixed elements held as given. A relaxation has settled once its forces are under 0.12 eV/Å and the next step promises under 0.03 eV, or once they are under 0.35 eV/Å and two steps have gained under 0.03 eV.", "check_against_measurements": {"summary": "This method failed its comparison with measurements on such contacts. Against 47 published barriers of cleanly laid contacts on III–V crystals, nearly all pure metals and two on an antimony-covered face, it was 0.30 eV off (root mean square), and 0.19 eV too low on average. The difference between two contacts on one crystal was 0.22 eV off, which is worse than the 0.17 eV of predicting none, though the difference between two semiconductors under one metal did beat that. These compounds, the ordered alloys and interface energies are unchecked. So these values are this method's, and aren't known to be a real contact's.", "properties": {}}, "notes": ["every interface is clean and at 0 K; the search lets the outer 3 to 4 Å of each crystal mix, which for a reactive metal can take up most or all of the contact, as that may be only 11 Å thick", "the search is short and can miss the lowest arrangement, and the barriers have no image lowering or band bending", "the k-mesh is shifted to leave out the zone's centre, so states at a band's very edge aren't sampled; a negative barrier means that the Fermi level lies in the band, and its size is rough", "VASP supplied the band edges' small steps from the k-mesh to the true extrema, and the spin–orbit shift", "the two mixed elements' chemical potentials differ as the energies of formation of InP and GaP do, or as nearly as the contact allows", "InGaP₂ is an ordered crystal, which stands for the alloy with equal parts"], "caution": "Some of these results are doubtful; see the notes after them.", "electron_barrier_eV": 0.89, "hole_barrier_eV": 0.84, "hse06_band_gap_eV": 1.73, "interface_energy_J_per_m2": -0.13, "interface_energy_with_no_reservoir_J_per_m2": 0.12, "values_are": "means over the cells", "cells_without_a_result": 0, "barrier_standard_error_eV": 0.14, "barrier_standard_error_is": "from the 0.14 eV by which such a contact's cells usually scatter", "chemical_potentials_against_the_elements_eV": {"In": -0.35, "Ga": -0.64, "P": -0.35, "V": -0.09, "Pd": -0.28}, "cells": [{"contact_face": "(110)", "contact_strains_percent": [2.5, -3.3], "area_angstrom2": 96.1, "formula": "Ga24In24P54Pd21V72", "electron_barrier_eV": 0.89, "hole_barrier_eV": 0.84, "interface_energy_J_per_m2": -0.13, "rough_electron_barriers_at_the_semiconductors_upper_and_lower_faces_from_the_field_in_its_middle_eV": [0.95, 0.83], "k_mesh": [4, 2, 1], "largest_force_eV_per_angstrom": 0.07, "relaxation_settled": true, "thickest_mixed_layer_angstrom": 1.4, "contact_atoms": 93, "contact_atoms_over_3.6_angstrom_from_the_semiconductors": 54, "structure_from_the_learned_potential": {"lattice_angstrom": [[8.004, 0.0, 0.0], [0.0, 12.006, 0.0], [-3.663, 4.976, 36.946]], "species": ["Pd", "Pd", "Pd", "Pd", "Pd", "Pd", "V", "V", "V", "V", "V", "V", "V", "V", "V", "V", "V", "V", "V", "V", "V", "V", "V", "V", "P", "P", "P", "P", "P", "P", "Pd", "Pd", "In", "In", "In", "In", "In", "In", "P", "P", "P", "P", "P", "P", "Ga", "Ga", "Ga", "Ga", "Ga", "Ga", "P", "P", "P", "P", "P", "P", "In", "In", "In", "In", "In", "In", "P", "P", "P", "P", "P", "P", "Ga", "Ga", "Ga", "Ga", "Ga", "Ga", "P", "P", "P", "P", "P", "P", "In", "In", "In", "In", "In", "In", "P", "P", "P", "P", "P", "P", "Ga", "Ga", "Ga", "Ga", "Ga", "Ga", "P", "P", "P", "P", "P", "P", "In", "In", "In", "In", "In", "In", "P", "P", "P", "P", "P", "P", "Ga", "Ga", "Ga", "Ga", "Ga", "Ga", "Pd", "P", "P", "P", "P", "P", "P", "V", "V", "V", "V", "V", "V", "V", "V", "V", "V", "V", "V", "V", "V", "V", "V", "V", "V", "Pd", "Pd", "Pd", "Pd", "Pd", "Pd", "V", "V", "V", "V", "V", "V", "V", "V", "V", "V", "V", "V", "V", "V", "V", "V", "V", "V", "Pd", "Pd", "Pd", "Pd", "Pd", "Pd", "V", "V", "V", "V", "V", "V", "V", "V", "V", "V", "V", "V", "V", "V", "V", "V", "V", "V"], "cartesian_positions_angstrom": [[6.262, 6.946, -15.146], [2.26, 7.003, -15.142], [4.947, 2.949, -15.107], [0.902, 2.931, -15.093], [7.626, 10.965, -15.056], [3.506, 10.904, -14.992], [0.303, 5.467, -14.368], [2.858, 4.456, -14.371], [0.201, 8.454, -14.31], [2.96, 1.463, -14.296], [5.53, 0.422, -14.272], [5.61, 9.442, -14.274], [4.251, 6.929, -13.524], [5.628, 4.929, -13.489], [0.267, 0.955, -13.446], [6.952, 2.953, -13.343], [2.881, 8.905, -13.229], [1.548, 10.931, -12.998], [1.626, 6.465, -12.559], [6.863, 7.344, -12.492], [4.313, 2.488, -12.485], [4.249, 11.435, -12.471], [6.911, 10.48, -12.461], [1.61, 3.518, -12.383], [3.615, 4.868, -12.205], [7.68, 5.002, -12.154], [6.189, 0.921, -12.066], [4.986, 8.914, -12.061], [2.377, 1.082, -12.051], [0.739, 8.751, -12.036], [4.116, 6.942, -10.938], [0.283, 0.726, -10.818], [1.978, 10.454, -10.137], [6.141, 5.531, -9.853], [5.953, 2.668, -9.848], [1.894, 5.636, -9.844], [6.067, 10.305, -9.826], [2.0, 2.65, -9.686], [7.94, 1.872, -8.38], [3.95, 10.08, -8.43], [4.007, 6.061, -8.407], [0.105, 9.974, -8.338], [4.005, 1.999, -8.315], [8.007, 5.988, -8.227], [-0.014, -0.065, -7.001], [0.018, 3.956, -6.997], [0.019, 8.012, -6.988], [3.972, 12.006, -7.019], [4.031, 4.011, -7.034], [3.988, 8.049, -7.088], [5.981, -0.011, -5.714], [6.017, 3.997, -5.714], [5.985, 8.02, -5.74], [1.985, 12.008, -5.707], [2.03, 3.997, -5.721], [2.029, 8.011, -5.713], [6.003, 10.005, -4.164], [6.003, 2.001, -4.164], [6.003, 6.003, -4.164], [2.001, 10.005, -4.164], [2.001, 2.001, -4.164], [2.001, 6.003, -4.164], [8.004, 10.005, -2.616], [0.0, 2.001, -2.616], [0.0, 6.003, -2.616], [4.002, 10.005, -2.616], [4.002, 2.001, -2.616], [4.002, 6.003, -2.616], [0.0, 0.0, -1.308], [0.0, 4.002, -1.308], [0.0, 8.004, -1.308], [4.002, 12.006, -1.308], [4.002, 4.002, -1.308], [4.002, 8.004, -1.308], [6.003, 0.0, -0.0], [6.003, 4.002, -0.0], [6.003, 8.004, -0.0], [2.001, 12.006, -0.0], [2.001, 4.002, -0.0], [2.001, 8.004, -0.0], [6.003, 10.005, 1.549], [6.003, 2.001, 1.549], [6.003, 6.003, 1.549], [2.001, 10.005, 1.549], [2.001, 2.001, 1.549], [2.001, 6.003, 1.549], [8.004, 10.005, 3.098], [0.0, 2.001, 3.098], [0.0, 6.003, 3.098], [4.002, 10.005, 3.098], [4.002, 2.001, 3.098], [4.002, 6.003, 3.098], [0.0, 0.0, 4.406], [0.0, 4.002, 4.406], [0.0, 8.004, 4.406], [4.002, 12.006, 4.406], [4.002, 4.002, 4.406], [4.002, 8.004, 4.406], [6.0, 0.048, 5.733], [5.997, 3.987, 5.778], [6.0, 7.936, 5.724], [2.003, 12.017, 5.673], [2.0, 3.999, 5.678], [2.013, 8.003, 5.686], [5.997, 9.99, 7.18], [2.028, 10.025, 7.202], [1.986, 5.994, 7.213], [1.983, 2.004, 7.215], [5.974, 5.979, 7.387], [5.979, 2.004, 7.4], [8.0, 9.95, 8.742], [4.055, 10.049, 8.822], [0.056, 5.995, 8.87], [3.887, 1.978, 8.884], [0.06, 2.013, 8.879], [3.901, 5.961, 8.905], [3.312, 8.058, 9.978], [0.512, 11.915, 10.022], [0.566, 8.007, 10.067], [3.28, 3.916, 10.193], [0.62, 4.036, 10.206], [3.469, 0.023, 10.246], [5.729, 10.593, 10.811], [6.511, 5.836, 12.027], [5.354, 2.038, 12.026], [-0.028, 9.973, 12.07], [3.855, 9.784, 12.096], [2.72, 6.088, 12.101], [1.118, 1.763, 12.106], [1.889, 8.374, 12.268], [1.936, 11.461, 12.304], [7.267, 3.423, 12.423], [4.6, 4.427, 12.442], [7.183, 0.383, 12.435], [4.655, 7.419, 12.492], [1.931, 3.921, 12.692], [4.586, 11.947, 13.084], [7.293, 7.88, 13.184], [3.246, 1.909, 13.227], [0.614, 5.91, 13.256], [5.94, 9.898, 13.389], [0.618, 10.424, 14.27], [5.901, 5.401, 14.284], [5.961, 2.426, 14.281], [3.231, 9.417, 14.298], [3.316, 6.435, 14.308], [0.539, 1.397, 14.308], [3.842, 3.892, 14.969], [0.014, 3.936, 14.972], [2.639, 11.942, 14.97], [1.23, 7.892, 14.992], [6.545, 11.906, 15.024], [5.31, 7.924, 15.053], [7.27, 9.422, 15.884], [1.914, 5.414, 15.89], [4.578, 1.419, 15.859], [7.28, 6.407, 15.879], [1.94, 2.416, 15.876], [4.596, 10.418, 15.891], [4.586, 5.895, 16.744], [7.268, 1.927, 16.731], [1.932, 9.918, 16.704], [5.93, 3.914, 16.716], [0.604, 11.925, 16.742], [3.257, 7.903, 16.764], [5.933, 8.403, 17.586], [0.595, 4.409, 17.574], [3.262, 0.412, 17.549], [0.596, 7.425, 17.571], [3.258, 3.429, 17.577], [5.924, 11.436, 17.568], [6.593, 5.906, 18.432], [1.268, 1.932, 18.433], [3.922, 9.918, 18.426], [2.581, 5.905, 18.458], [5.266, 1.934, 18.427], [7.935, 9.922, 18.416], [4.597, 7.428, 19.307], [7.256, 3.427, 19.318], [1.926, 11.445, 19.275], [4.593, 4.409, 19.313], [7.274, 0.412, 19.279], [1.92, 8.398, 19.286], [1.907, 3.912, 20.174], [4.6, 11.938, 20.078], [7.266, 7.903, 20.108], [3.267, 1.933, 20.147], [5.932, 9.929, 20.127], [0.572, 5.881, 20.178], [3.257, 6.41, 20.985], [5.929, 2.436, 21.02], [0.604, 10.416, 20.927], [5.924, 5.412, 21.004], [0.588, 1.45, 20.976], [3.263, 9.426, 20.962]]}, "structure_relaxed_in_r2scan": {"lattice_angstrom": [[8.004, 0.0, 0.0], [0.0, 12.006, 0.0], [-3.656, 4.963, 36.95]], "species": ["Pd", "Pd", "Pd", "Pd", "Pd", "Pd", "V", "V", "V", "V", "V", "V", "V", "V", "V", "V", "V", "V", "V", "V", "V", "V", "V", "V", "P", "P", "P", "P", "P", "P", "Pd", "Pd", "In", "In", "In", "In", "In", "In", "P", "P", "P", "P", "P", "P", "Ga", "Ga", "Ga", "Ga", "Ga", "Ga", "P", "P", "P", "P", "P", "P", "In", "In", "In", "In", "In", "In", "P", "P", "P", "P", "P", "P", "Ga", "Ga", "Ga", "Ga", "Ga", "Ga", "P", "P", "P", "P", "P", "P", "In", "In", "In", "In", "In", "In", "P", "P", "P", "P", "P", "P", "Ga", "Ga", "Ga", "Ga", "Ga", "Ga", "P", "P", "P", "P", "P", "P", "In", "In", "In", "In", "In", "In", "P", "P", "P", "P", "P", "P", "Ga", "Ga", "Ga", "Ga", "Ga", "Ga", "Pd", "P", "P", "P", "P", "P", "P", "V", "V", "V", "V", "V", "V", "V", "V", "V", "V", "V", "V", "V", "V", "V", "V", "V", "V", "Pd", "Pd", "Pd", "Pd", "Pd", "Pd", "V", "V", "V", "V", "V", "V", "V", "V", "V", "V", "V", "V", "V", "V", "V", "V", "V", "V", "Pd", "Pd", "Pd", "Pd", "Pd", "Pd", "V", "V", "V", "V", "V", "V", "V", "V", "V", "V", "V", "V", "V", "V", "V", "V", "V", "V"], "cartesian_positions_angstrom": [[6.26, 6.945, -15.161], [2.238, 7.016, -15.139], [4.933, 2.959, -15.107], [0.913, 2.94, -15.107], [7.607, 10.968, -15.078], [3.536, 10.925, -15.016], [0.274, 5.446, -14.361], [2.872, 4.502, -14.356], [0.18, 8.48, -14.292], [2.947, 1.481, -14.275], [5.554, 0.439, -14.252], [5.609, 9.43, -14.257], [4.253, 6.956, -13.519], [5.625, 4.937, -13.464], [0.266, 0.959, -13.485], [6.959, 2.976, -13.341], [2.899, 8.923, -13.238], [1.539, 10.933, -13.067], [1.593, 6.496, -12.567], [6.884, 7.31, -12.481], [4.32, 2.517, -12.474], [4.27, 11.417, -12.475], [6.909, 10.509, -12.457], [1.618, 3.519, -12.369], [3.612, 4.901, -12.194], [7.671, 4.974, -12.135], [6.212, 0.967, -12.049], [4.984, 8.891, -12.051], [2.377, 1.063, -12.044], [0.754, 8.756, -12.03], [4.152, 6.934, -10.91], [0.327, 0.681, -10.814], [1.98, 10.45, -10.154], [6.137, 5.493, -9.843], [5.939, 2.678, -9.849], [1.88, 5.622, -9.886], [6.062, 10.314, -9.833], [2.029, 2.649, -9.697], [7.939, 1.878, -8.402], [3.939, 10.083, -8.446], [3.99, 6.049, -8.411], [0.099, 9.969, -8.358], [4.012, 1.978, -8.309], [8.015, 5.998, -8.24], [-0.017, -0.065, -7.016], [0.021, 3.954, -7.014], [0.017, 8.02, -6.994], [3.965, 11.995, -7.013], [4.035, 4.005, -7.043], [3.98, 8.048, -7.104], [5.98, -0.012, -5.718], [6.02, 3.997, -5.715], [5.979, 8.017, -5.746], [1.976, 12.007, -5.705], [2.029, 3.997, -5.723], [2.025, 8.01, -5.715], [6.003, 10.005, -4.164], [6.003, 2.001, -4.164], [6.003, 6.003, -4.164], [2.001, 10.005, -4.164], [2.001, 2.001, -4.164], [2.001, 6.003, -4.164], [8.004, 10.005, -2.616], [0.0, 2.001, -2.616], [0.0, 6.003, -2.616], [4.002, 10.005, -2.616], [4.002, 2.001, -2.616], [4.002, 6.003, -2.616], [0.0, 0.0, -1.308], [0.0, 4.002, -1.308], [0.0, 8.004, -1.308], [4.002, 12.006, -1.308], [4.002, 4.002, -1.308], [4.002, 8.004, -1.308], [6.003, 0.0, 0.0], [6.003, 4.002, 0.0], [6.003, 8.004, 0.0], [2.001, 12.006, 0.0], [2.001, 4.002, 0.0], [2.001, 8.004, 0.0], [6.003, 10.005, 1.549], [6.003, 2.001, 1.549], [6.003, 6.003, 1.549], [2.001, 10.005, 1.549], [2.001, 2.001, 1.549], [2.001, 6.003, 1.549], [8.004, 10.005, 3.098], [0.0, 2.001, 3.098], [0.0, 6.003, 3.098], [4.002, 10.005, 3.098], [4.002, 2.001, 3.098], [4.002, 6.003, 3.098], [0.0, 0.0, 4.406], [0.0, 4.002, 4.406], [0.0, 8.004, 4.406], [4.002, 12.006, 4.406], [4.002, 4.002, 4.406], [4.002, 8.004, 4.406], [6.001, 0.049, 5.736], [5.996, 3.989, 5.782], [5.998, 7.941, 5.734], [1.999, 12.029, 5.672], [2.0, 4.003, 5.698], [2.01, 7.988, 5.682], [6.0, 9.996, 7.187], [2.045, 10.017, 7.174], [1.993, 5.999, 7.25], [1.973, 2.003, 7.24], [5.974, 5.979, 7.399], [5.978, 2.002, 7.411], [8.027, 9.968, 8.715], [4.035, 10.05, 8.802], [0.049, 6.006, 8.901], [3.886, 1.973, 8.904], [0.05, 2.015, 8.906], [3.915, 5.968, 8.936], [3.304, 8.077, 9.963], [0.55, 11.917, 10.002], [0.616, 8.052, 10.014], [3.258, 3.915, 10.2], [0.654, 4.042, 10.216], [3.421, -0.015, 10.187], [5.827, 10.566, 10.821], [6.505, 5.86, 12.013], [5.356, 2.031, 12.007], [-0.056, 9.975, 12.036], [3.888, 9.78, 12.074], [2.72, 6.106, 12.104], [1.117, 1.759, 12.113], [1.873, 8.415, 12.278], [1.959, 11.439, 12.304], [7.259, 3.417, 12.44], [4.598, 4.444, 12.455], [7.179, 0.398, 12.436], [4.666, 7.42, 12.498], [1.936, 3.925, 12.709], [4.59, 11.957, 13.062], [7.286, 7.878, 13.155], [3.256, 1.898, 13.218], [0.605, 5.932, 13.242], [5.941, 9.897, 13.411], [0.603, 10.395, 14.222], [5.944, 5.389, 14.27], [5.937, 2.448, 14.257], [3.224, 9.448, 14.258], [3.301, 6.429, 14.304], [0.54, 1.41, 14.304], [3.847, 3.898, 14.992], [0.019, 3.938, 14.995], [2.621, 11.943, 14.985], [1.234, 7.896, 15.005], [6.55, 11.92, 15.026], [5.292, 7.911, 15.054], [7.259, 9.43, 15.888], [1.905, 5.414, 15.904], [4.576, 1.402, 15.882], [7.272, 6.433, 15.896], [1.96, 2.42, 15.891], [4.601, 10.417, 15.897], [4.588, 5.896, 16.732], [7.267, 1.93, 16.721], [1.928, 9.92, 16.702], [5.929, 3.915, 16.715], [0.594, 11.924, 16.738], [3.262, 7.906, 16.761], [5.932, 8.404, 17.595], [0.591, 4.396, 17.579], [3.264, 0.408, 17.552], [0.598, 7.427, 17.571], [3.261, 3.438, 17.58], [5.927, 11.435, 17.576], [6.593, 5.904, 18.434], [1.264, 1.931, 18.425], [3.924, 9.92, 18.423], [2.583, 5.902, 18.457], [5.272, 1.934, 18.432], [7.937, 9.912, 18.412], [4.597, 7.432, 19.306], [7.252, 3.435, 19.325], [1.912, 11.449, 19.273], [4.592, 4.401, 19.314], [7.282, 0.398, 19.275], [1.935, 8.398, 19.274], [1.914, 3.91, 20.167], [4.6, 11.936, 20.083], [7.265, 7.891, 20.107], [3.264, 1.923, 20.143], [5.941, 9.93, 20.142], [0.578, 5.893, 20.184], [3.248, 6.418, 20.993], [5.938, 2.425, 21.004], [0.598, 10.392, 20.929], [5.945, 5.396, 20.994], [0.578, 1.451, 20.978], [3.265, 9.432, 20.945]]}}], "notes_on_the_results": {"notes": ["in cell 1 the two interfaces together are rich in the semiconductor's anions, as the search could choose among a face's endings and add atoms; a real contact with fewer to draw on could have another barrier", "a negative interface energy may mean that the two crystals gain by reacting, or may come from where a free chemical potential was put in its range. The barrier is that of the arrangements found, and another search could give a different one", "the search could add or remove atoms at the chemical potentials given, as if from a reservoir, and the interface energy includes what that gained; had the two crystals been their only source, with pure elements left over or the alloy's proportions shifted, the same cells would give 0.12 J/m², or less if those elements reacted in turn", "along (001) this ordered alloy is a stack of pure planes, and the search tried only three of each face's four endings, so which parent compound's layer meets the contact, and a surplus of up to a plane, may come from that limit or from only a slight preference"]}, "run_times": ["structure search with the learned potential PET-MAD, 2 runs (163 to 195 atoms): 1,239 to 1,377 s each on 16 vCPUs (AMD EPYC).", "r²SCAN relaxation of a contact's cell in our DFT code (195 atoms): 142 s on 32 vCPUs (AMD EPYC).", "r²SCAN single point of a contact's cell in our DFT code (195 atoms): 208 s on 32 vCPUs (Intel Xeon).", "r²SCAN single point of the bulk semiconductor in our DFT code (4 atoms): 4 s on 16 vCPUs (AMD EPYC).", "r²SCAN single points of the bulk references in our DFT code, 7 runs (1 to 8 atoms): 3 to 26 s each on 8 vCPUs (AMD EPYC, Intel Xeon)."]}